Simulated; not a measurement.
{"formula": "NaAc2InS5", "space_group": "Cmc2_1", "property": "electric field gradients and quadrupole couplings", "method": {"name": "r²SCAN", "program": "dft", "known_error": "In our tests on 74 crystals, 83 quadrupole couplings of various elements lay typically 10% from the measured ones, and within 25% four times in five, though small ones can be far off."}, "notes": ["The gradients are for atoms at rest. Vzz is the tensor's principal value of largest size. A coupling is the size of eQVzz/h, for the isotope's tabulated quadrupole moment Q (Stone, IAEA, INDC(NDS)-0833, 2021). A site's number counts its element's sites in the structure's order.", "Spin–orbit coupling is left out, which can move the gradients at and beside In. In our tests it moved some heavy elements' by next to nothing, and Bi's in Bi₂Se₃ by over half.", "We haven't compared a gradient at Ac1 and Ac2 with measurement, so the known error doesn't cover it.", "The remaining notes are on the crystal's structure and ground state.", "The gap in r²SCAN is typically 20 to 30% too narrow, by our tests."], "caution": "Some of these results are doubtful; see the notes after them.", "values": {"sites": {"Na": {"Vzz_1e21_V_per_m2": 0.15, "asymmetry": 0.69, "isotope": "23Na", "quadrupole_coupling_size_MHz": 0.377, "highest_NQR_line_MHz": 0.203}, "In": {"Vzz_1e21_V_per_m2": 6.47, "asymmetry": 0.12, "Vzz_axis": "at 70° to its shortest bond (to S)", "isotope": "115In", "quadrupole_coupling_size_MHz": 121, "highest_NQR_line_MHz": 20.1}, "Ac1": {"Vzz_1e21_V_per_m2": 9.61, "asymmetry": 0.95}, "Ac2": {"Vzz_1e21_V_per_m2": -17.1, "asymmetry": 0.8}, "S1": {"Vzz_1e21_V_per_m2": -10.4, "asymmetry": 0.88, "isotope": "33S", "quadrupole_coupling_size_MHz": 17.4, "highest_NQR_line_MHz": 9.74}, "S2": {"Vzz_1e21_V_per_m2": -1.06, "asymmetry": 0.79, "isotope": "33S", "quadrupole_coupling_size_MHz": 1.78, "highest_NQR_line_MHz": 0.976}, "S3": {"Vzz_1e21_V_per_m2": 7.37, "asymmetry": 0.07, "isotope": "33S", "quadrupole_coupling_size_MHz": 12.4, "highest_NQR_line_MHz": 6.19}, "S4": {"Vzz_1e21_V_per_m2": -2.32, "asymmetry": 0.21, "isotope": "33S", "quadrupole_coupling_size_MHz": 3.9, "highest_NQR_line_MHz": 1.96}, "S5": {"Vzz_1e21_V_per_m2": 6.67, "asymmetry": 0.28, "isotope": "33S", "quadrupole_coupling_size_MHz": 11.2, "highest_NQR_line_MHz": 5.67}}}, "structure": {"cell": {"a": 4.18, "b": 17.557, "c": 12.161}, "sites": [["Na", "4a", 0, 0.2108, 0], ["In", "4a", 0, 0.4435, 0.4434], ["Ac", "4a", 0, 0.1215, 0.6714], ["Ac", "4a", 0, 0.1374, 0.294], ["S", "4a", 0, 0.0448, 0.0519], ["S", "4a", 0, 0.2915, 0.6584], ["S", "4a", 0, 0.3176, 0.3416], ["S", "4a", 0, 0.3661, 0.9894], ["S", "4a", 0, 0.4955, 0.7609]], "relaxed_in": "r²SCAN", "starting_structure": "a calculated one from the Alexandria database"}, "ground_state": {"method": "r²SCAN", "program": "dft", "energy_above_hull_meV_per_atom": 12, "magnetic_order": "none"}, "notes_on_the_results": {"notes": ["Among the atoms of In, Vzz lies along 2 different directions.", "By Löwdin's projections, In's p orbital along the axis of Vzz holds 0.51 electrons, and the two across it 0.53 each on average. These counts move charge from anions to cations, so they compare only between sites with like neighbours, and to about 0.03 electron. In our tests an imbalance of under 0.2 electron followed the gradient poorly.", "Where the asymmetry is near 1, Vzz's sign and axis say little."]}, "run_times": {"this_property": ["r²SCAN single point with electric field gradients (18 atoms, 120 k-points): 17 s on 16 vCPUs (Intel Xeon).", "r²SCAN single point (18 atoms, 120 k-points): 28 s on 16 vCPUs (Intel Xeon).", "Together these used 12 vCPU-minutes."]}}